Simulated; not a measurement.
{"formula": "TiVMoPt", "space_group": "F-43m", "property": "relaxed structure and formation energy", "method": {"name": "r²SCAN", "program": "dft", "known_error": "On magnetic metals in our tests, it missed measured formation enthalpies by 0.08 eV per atom and volumes by 2% on average. Its competing phases and elements may have used any of our builds. Put on one zero, their energies agreed within 0.13 meV per atom in nine of ten, but about one magnetic run in fifty ended in another state."}, "notes": ["A learned potential took the relaxation's first steps, and DFT finished it. No distortion of lower symmetry was looked for, except any that an order of spins or orbitals brings, so the crystal may be unstable against one.", "The values with spin–orbit coupling rest on a further run, with no atom moved and the spins started along c. All the others leave it out.", "The hull is built from a list of measured and predicted phases of these elements, in the same method. Most of those were relaxed by a learned potential and then loosely by DFT, which in a few left the potential's cell as it was.", "In our tests the cohesive energies of 22 transition metals missed by 0.4 eV per atom on average, and a compound carries its elements' errors in proportion.", "The states at the Fermi level are averaged over about 0.1 eV.", "The formation energy is relative to ω-Ti (lower in r²SCAN than its usual form), bcc V, bcc Mo and fcc Pt.", "Our list of phases has no other structure of this formula, so none was compared.", "r²SCAN can give a metal moments that are too large, or that the real one lacks, and can choose the wrong order."], "structure": {"cell": {"a": 6.194}, "sites": [["Ti", "4a", 0, 0, 0], ["V", "4b", 0.5, 0.5, 0.5], ["Mo", "4c", 0.25, 0.25, 0.25], ["Pt", "4d", 0.75, 0.75, 0.75]], "relaxed_in": "r²SCAN", "before_relaxation": {"source": "a calculated one from the Alexandria database", "space_group": "F-43m", "cell": {"a": 6.214}, "sites": [["Ti", "4a", 0, 0, 0], ["V", "4b", 0.5, 0.5, 0.5], ["Mo", "4c", 0.25, 0.25, 0.25], ["Pt", "4d", 0.75, 0.75, 0.75]]}}, "values": {"formation_energy_eV_per_atom": -0.488, "energy_above_hull_meV_per_atom": 91, "cohesive_energy_eV_per_atom": 5.65, "band_gap_eV": 0.0, "states_at_fermi_level_per_eV_per_atom": 1.16, "unenhanced_sommerfeld_coefficient_mJ_per_K2_per_mol_of_atoms": 2.73, "density_g_per_cm3": 10.9, "volume_Å3_per_atom": 14.85, "magnetic_order": "ferromagnetic", "kind_of_order_is_decided_in_this_method": true, "net_moment_μB_per_formula_unit": 1.0, "formation_energy_with_spin_orbit_eV_per_atom": -0.493, "band_gap_with_spin_orbit_eV": 0.0, "states_at_fermi_level_with_spin_orbit_per_eV_per_atom": 1.05, "dimensions_of_bonding": 3, "is_polar": false, "nearest_neighbours_Å": {"Ti–Mo": 2.68, "V–Mo": 2.68, "V–Pt": 2.68}, "neighbours": {"Ti": "4 Mo at 2.68 Å, 4 Pt at 2.68 Å and 6 V at 3.10 Å", "V": "4 Mo at 2.68 Å, 4 Pt at 2.68 Å and 6 Ti at 3.10 Å", "Mo": "4 Ti at 2.68 Å, 4 V at 2.68 Å and 6 Pt at 3.10 Å", "Pt": "4 V at 2.68 Å, 4 Ti at 2.68 Å and 6 Mo at 3.10 Å"}, "lowest_mixture_of_other_formulas": [{"formula": "VMo2", "space_group": "I4/mmm", "share_of_atoms": 0.3, "formation_energy_eV_per_atom": -0.131, "structure_is_from": "Alexandria"}, {"formula": "TiPt", "space_group": "P2_1/m", "share_of_atoms": 0.3, "formation_energy_eV_per_atom": -1.005, "structure_is_by_analogy": true}, {"formula": "V3Pt", "space_group": "Pm-3n", "share_of_atoms": 0.2, "formation_energy_eV_per_atom": -0.492, "structure_is_from": "the Materials Project"}, {"formula": "Ti2MoPt", "space_group": "Fm-3m", "share_of_atoms": 0.2, "formation_energy_eV_per_atom": -0.699, "structure_is_from": "the Materials Project"}], "energy_above_that_mixture_meV_per_atom": 91}, "run_times": {"relaxation_and_ground_state": ["The learned potential PET-OMat, first guess at the structure, which DFT may not use (4 atoms): 7 s on 4 vCPUs (Intel Xeon).", "r²SCAN single point, 5 runs: from 6 s (4 atoms, 6×6×6 k-mesh, spin-polarised) to 35 s (8 atoms, 512 k-points, spin-polarised, light settings) on 4 vCPUs (Intel Xeon), summing to 68 s.", "r²SCAN single point, 3 runs (spin-polarised): from 14 s (16 atoms, 256 k-points, light settings) to 36 s (16 atoms, 1,024 k-points) on 16 vCPUs (AMD EPYC), summing to 70 s.", "r²SCAN relaxation (4 atoms, 9×9×9 k-mesh, spin-polarised, 5 steps): 19 s on 4 vCPUs (Intel Xeon).", "r²SCAN relaxation, 4 runs (spin-polarised): from 12 s (4 atoms, 15×15×15 k-mesh, 5 steps) to 67 s (8 atoms, 392 k-points, 6 steps) on 16 vCPUs, summing to 2.0 min.", "r²SCAN single point, 2 runs (spin-polarised, light settings): 15 s (4 atoms, 9×9×9 k-mesh) and 4.0 min (8 atoms, 512 k-points) on 4 vCPUs (Intel Xeon).", "r²SCAN single point (16 atoms, 256 k-points, spin-polarised, light settings): 37 s on 16 vCPUs (AMD EPYC).", "r²SCAN single point with band energies (4 atoms, 16×16×16 k-mesh, bands at 132 k-points, spin-polarised): 30 s on 4 vCPUs (Intel Xeon).", "r²SCAN single point with density of states (4 atoms, 13×13×13 k-mesh, spin-polarised): 19 s on 4 vCPUs (Intel Xeon).", "r²SCAN+SOC single point with density of states (4 atoms, 13×13×13 k-mesh): 27 s on 16 vCPUs (AMD EPYC).", "Together these used 94 vCPU-minutes."]}}